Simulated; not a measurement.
{"formula": "NiScAlO4", "space_group": "Imma", "property": "electric field gradients and quadrupole couplings", "method": {"name": "r²SCAN+U (U = 2.4 eV on Ni)", "program": "our DFT code", "known_error": "In our tests on 74 crystals, none a known magnet or with a U, 83 quadrupole couplings lay typically 10% from the measured ones, but small ones can be far off, and in four salts with nearly degenerate d orbitals Fe's Mössbauer splittings were mostly 1.6 to 3 times too large."}, "notes": ["The gradients are for atoms at rest. Vzz is the tensor's principal value of largest size. A coupling is the size of eQVzz/h, for the isotope's tabulated quadrupole moment Q (Stone, IAEA, INDC(NDS)-0833, 2021). A site's number counts its element's sites in the structure's order.", "The gradient at Ni is less sure than the known error says. In our repeats of gradients over 0.3 × 10²¹ V/m² that passed our other checks, our DFT code's and VASP's sizes differed by over a quarter at 17 of 48 sites of Ni and 12 of 44 of Ir, against 4% of all others.", "The gradients are those of the magnetic state, whose order, uneven filling of the orbitals or slight distortion can give a site a gradient or an asymmetry that the structure's symmetry forbids. Where it makes a site's atoms differ, the largest is given. An NQR line leaves out the hyperfine field of that order, which would split it.", "The remaining notes are on the crystal's structure and ground state.", "In our tests on oxides of divalent Mn or Ni, the gap in r²SCAN with a U was mostly too narrow, by up to 1.8 eV.", "r²SCAN+U can choose the wrong magnetic order, or give one to a crystal that really has none."], "caution": "Some of these results are doubtful; see the notes after them.", "structure": {"cell": {"a": 5.846, "b": 6.02, "c": 8.288}, "sites": [["Ni", "4c", 0.25, 0.25, 0.25], ["Sc", "4a", 0, 0, 0], ["Al", "4e", 0, 0.25, 0.626], ["O", "8h", 0, 0.0015, 0.7474], ["O", "8i", 0.2487, 0.25, 0.999]], "relaxed_in": "r²SCAN+U (U = 2.4 eV on Ni)", "starting_structure": "a calculated one from the Alexandria database"}, "values": {"sites": {"Ni": {"Vzz_1e21_V_per_m2": 0.4, "asymmetry": 0.53, "isotope": "61Ni", "quadrupole_coupling_size_MHz": 1.57, "highest_NQR_line_MHz": 0.822}, "Sc": {"Vzz_1e21_V_per_m2": 1.58, "asymmetry": 0.8, "isotope": "45Sc", "quadrupole_coupling_size_MHz": 8.41, "highest_NQR_line_MHz": 1.68}, "Al": {"Vzz_1e21_V_per_m2": -0.57, "asymmetry": 0.02, "Vzz_axis": "along b", "isotope": "27Al", "quadrupole_coupling_size_MHz": 2.01, "highest_NQR_line_MHz": 0.602}, "O1": {"Vzz_1e21_V_per_m2": 4.84, "asymmetry": 0.62, "isotope": "17O", "quadrupole_coupling_size_MHz": 3.0, "highest_NQR_line_MHz": 0.845}, "O2": {"Vzz_1e21_V_per_m2": 4.33, "asymmetry": 0.51, "isotope": "17O", "quadrupole_coupling_size_MHz": 2.68, "highest_NQR_line_MHz": 0.769}}}, "ground_state": {"method": "r²SCAN+U", "program": "our DFT code", "energy_above_hull_meV_per_atom": 55, "magnetic_order": "antiferromagnetic"}, "notes_on_the_results": {"notes": ["By Löwdin's projections, Al's p orbital along the axis of Vzz holds 0.42 electrons, and the two across it 0.41 each on average. These counts move charge from anions to cations, so they compare only between sites with like neighbours, and to about 0.03 electron. In our tests an imbalance of under 0.2 electron followed the gradient poorly.", "Where the asymmetry is near 1, Vzz's sign and axis say little."]}, "run_times": {"this_property": ["Our DFT code, r²SCAN+U single point with electric field gradients (28 atoms, 144 k-points, spin-polarised): 30 s on 16 vCPUs (AMD EPYC).", "Our DFT code, r²SCAN+U single point (28 atoms, 144 k-points, spin-polarised): 41 s on 16 vCPUs (AMD EPYC).", "Together these used 19 vCPU-minutes."]}}